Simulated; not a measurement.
{"formula": "V2CoPt2", "space_group": "C2/m", "property": "relaxed structure and formation energy", "method": {"name": "r²SCAN", "program": "dft", "known_error": "On magnetic metals in our tests, it missed measured formation enthalpies by 0.08 eV per atom and volumes by 2% on average. Its competing phases and elements may have used any of our builds. Put on one zero, their energies agreed within 0.13 meV per atom in nine of ten, but about one magnetic run in fifty ended in another state."}, "notes": ["A learned potential took the relaxation's first steps, and DFT finished it. No distortion of lower symmetry was looked for, except any that an order of spins or orbitals brings, so the crystal may be unstable against one.", "The values with spin–orbit coupling rest on a further run, with no atom moved and the spins started along c. All the others leave it out.", "The hull is built from a list of measured and predicted phases of these elements, in the same method. Most of those were relaxed by a learned potential and then loosely by DFT, which in a few left the potential's cell as it was.", "In our tests the cohesive energies of 22 transition metals missed by 0.4 eV per atom on average, and a compound carries its elements' errors in proportion.", "The states at the Fermi level are averaged over about 0.1 eV.", "The formation energy is relative to bcc V, ferromagnetic fcc Co (lower in r²SCAN than its usual form) and fcc Pt.", "Our list of phases has no other structure of this formula, so none was compared.", "r²SCAN puts the magnetic metals Cr, Fe and Co too low in energy beside many of their compounds, so one that has been made can seem unstable, most of all where that element is among its competing phases. In our tests, the formation energies of CoSb, Co₂P, Zr₂Co, HfCo₂, FeGe, FeSi and Cr₃Si lay about 0.1 to 0.2 eV per atom above measured ones, but those of Pt's alloys with Cr or Fe (CrPt₃, FePt, FePt₃ and Fe₃Pt) lay about as far below.", "r²SCAN can give a metal moments that are too large, or that the real one lacks, and can choose the wrong order."], "caution": "Some of these results are doubtful; see the notes after them.", "structure": {"cell": {"a": 8.532, "b": 3.799, "c": 5.934, "beta": 134.48}, "sites": [["V", "4i", 0.4121, 0, 0.6225], ["Co", "2a", 0, 0, 0], ["Pt", "4i", 0.2045, 0, 0.7949]], "relaxed_in": "r²SCAN", "before_relaxation": {"source": "a calculated one from the Alexandria database", "space_group": "C2/m", "cell": {"a": 8.576, "b": 3.719, "c": 6.004, "beta": 134.43}, "sites": [["V", "4i", 0.4115, 0, 0.6257], ["Co", "2a", 0, 0, 0], ["Pt", "4i", 0.2043, 0, 0.7921]]}}, "values": {"formation_energy_eV_per_atom": -0.427, "energy_above_hull_meV_per_atom": 116, "cohesive_energy_eV_per_atom": 5.51, "band_gap_eV": 0.0, "states_at_fermi_level_per_eV_per_atom": 0.68, "unenhanced_sommerfeld_coefficient_mJ_per_K2_per_mol_of_atoms": 1.59, "density_g_per_cm3": 13.33, "volume_Å3_per_atom": 13.72, "magnetic_order": "antiferromagnetic", "kind_of_order_is_decided_in_this_method": true, "net_moment_μB_per_formula_unit": 0.0, "formation_energy_with_spin_orbit_eV_per_atom": -0.424, "band_gap_with_spin_orbit_eV": 0.0, "states_at_fermi_level_with_spin_orbit_per_eV_per_atom": 0.68, "dimensions_of_bonding": 3, "is_polar": false, "nearest_neighbours_Å": {"V–Pt": 2.59, "V–Co": 2.61}, "neighbours": {"V": "6 Pt (1 at 2.59, 1 at 2.61 and 4 at 2.70 Å), 3 Co (2 at 2.61 and 1 at 2.79 Å) and 3 V (1 at 2.72 and 2 at 2.78 Å) [cuboctahedron]", "Co": "6 V (4 at 2.61 and 2 at 2.79 Å) and 6 Pt (4 at 2.67 and 2 at 2.74 Å) [cuboctahedron]", "Pt": "6 V (1 at 2.59, 1 at 2.61 and 4 at 2.70 Å), 3 Co (2 at 2.67 and 1 at 2.74 Å) and 3 Pt (1 at 2.70 and 2 at 2.74 Å) [cuboctahedron]"}, "shortest_distances_of_other_pairs_Å": {"Co–Co": 3.8}, "lowest_mixture_of_other_formulas": [{"formula": "VPt", "space_group": "Pmma", "share_of_atoms": 0.8, "formation_energy_eV_per_atom": -0.678, "structure_is_from": "the Materials Project"}, {"formula": "Co", "share_of_atoms": 0.2}], "energy_above_that_mixture_meV_per_atom": 116}, "notes_on_the_results": {"notes": ["In its magnetic order, a distortion strains the crystal by up to 0.3% and shifts atoms by up to 0.02 Å, which is averaged out in the structure that is given."]}, "run_times": {"relaxation_and_ground_state": ["The learned potential PET-OMat, first guess at the structure, which DFT may not use (5 atoms): 8 s on 4 vCPUs (AMD EPYC).", "r²SCAN single point, 7 runs (5 atoms): from 9 s (500 k-points, light settings) to 17 s (576 k-points, spin-polarised, light settings) on 4 vCPUs (AMD EPYC), summing to 93 s.", "r²SCAN single point, 11 runs (spin-polarised): from 9 s (10 atoms, 240 k-points, light settings) to 30 s (20 atoms, 144 k-points, light settings) on 16 vCPUs (AMD EPYC), summing to 3.4 min.", "r²SCAN relaxation, 5 runs (spin-polarised): from 20 s (5 atoms, 600 k-points, 6 steps) to 31 s (10 atoms, 320 k-points, 6 steps) on 16 vCPUs (AMD EPYC), summing to 1.9 min.", "r²SCAN single point with band energies, 2 runs (10 atoms, 672 k-points, bands at 434 k-points, spin-polarised): 40 to 46 s each on 16 vCPUs (AMD EPYC).", "r²SCAN single point with density of states (10 atoms, 144 k-points, 1,152-point k-mesh for the density of states, spin-polarised): 21 s on 16 vCPUs (AMD EPYC).", "r²SCAN+SOC single point with density of states (10 atoms, 144 k-points, 1,152-point k-mesh for the density of states): 2.5 min on 16 vCPUs (AMD EPYC).", "Together these used 2.7 vCPU-hours."]}}